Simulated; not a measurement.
{"formula": "Dy2Ti2O5Se2", "space_group": "I4/mmm", "property": "band gap", "method": {"name": "HSE06, without phonons or spin–orbit coupling", "program": "our DFT code", "known_error": "In our tests on six semiconductors with 4f electrons in the core, HSE06's gap was narrower than the measured one, mostly an edge of absorption, by 0.35 eV on average and by up to 0.6."}, "notes": ["Real 4f levels can lie within the gap, and absorb light below it.", "The remaining notes are on the crystal's structure and ground state.", "Dy is calculated as trivalent, with its 4f electrons held in the core, so their moment and levels are left out. Its PAW file is pslibrary's, regenerated with an added f projector that was set by agreement with VASP."], "values": {"band_gap_eV": 1.19, "gap_type": "direct", "valence_top_at": "Γ", "conduction_bottom_at": "Γ", "least_direct_gap_eV": 1.19}, "structure": {"cell": {"a": 3.796, "c": 23.944}, "sites": [["Dy", "4e", 0, 0, 0.343], ["Ti", "4e", 0, 0, 0.0751], ["O", "2a", 0, 0, 0], ["O", "8g", 0, 0.5, 0.0943], ["Se", "4e", 0, 0, 0.2018]], "relaxed_in": "r²SCAN", "starting_structure": "a calculated one from the Alexandria database"}, "ground_state": {"method": "r²SCAN", "program": "our DFT code", "energy_above_hull_meV_per_atom": 0, "band_gap_eV": 0.46, "magnetic_order_without_4f_moments": "none"}, "run_times": {"this_property": ["Our DFT code, HSE06 single point with band energies (11 atoms, 147 k-points, bands at 2 k-points): 2.4 min on 16 vCPUs (Intel Xeon)."]}}